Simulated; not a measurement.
{"formula": "TaAsO4", "space_group": "P-1", "property": "electronic permittivity and Born charges", "method": {"name": "HSE06 perturbation theory, with the ions held, on the structure from r²SCAN", "program": "dft", "known_error": "In our tests of HSE06 on 19 crystals without moments, the electronic permittivity was typically 2% from the measured one, and at worst 35% too low."}, "notes": ["The indices and the reflectance, at normal incidence, hold well below the gap and above the vibrations, and the polarisability is by Clausius and Mossotti's relation. A single permittivity is a mean over directions, and the single index and the reflectance follow from the mean electronic permittivity. The principal indices are listed lowest first, and the birefringence is their spread.", "Tensors have x along a and y in the plane of a and b, and a Born tensor is that of the atom at its site's listed position, with a row for each direction of the field. An element's sites are numbered in the structure's order.", "The structure's stability wasn't tested in HSE06.", "The values leave out spin–orbit coupling.", "The remaining notes are on the crystal's structure and ground state.", "In a wide-gap oxide of Ti, V, Nb, Ta, Mo or W, the gap in r²SCAN is typically 0 to 15% below the measured edge of absorption, by our tests."], "caution": "Some of these results are doubtful; see the notes after them.", "structure": {"cell": {"a": 5.475, "b": 7.587, "c": 8.067, "alpha": 102.44, "beta": 91.42, "gamma": 93.42}, "sites": [["Ta", "2i", 0.2328, 0.3364, 0.2002], ["Ta", "2i", 0.2464, 0.3317, 0.6786], ["As", "2i", 0.1294, 0.8633, 0.1376], ["As", "2i", 0.2981, 0.875, 0.6684], ["O", "2i", 0.0189, 0.916, 0.8129], ["O", "2i", 0.0654, 0.8124, 0.3346], ["O", "2i", 0.0695, 0.5477, 0.7512], ["O", "2i", 0.1518, 0.2775, 0.954], ["O", "2i", 0.2684, 0.3392, 0.4534], ["O", "2i", 0.3973, 0.1006, 0.6749], ["O", "2i", 0.4462, 0.5391, 0.2115], ["O", "2i", 0.4864, 0.1609, 0.1769]], "relaxed_in": "r²SCAN", "starting_structure": "a guess, made by putting other elements into another crystal's structure, and relaxing or resizing it with learned potentials"}, "values": {"electronic_permittivity": 4.27, "refractive_index": 2.07, "principal_refractive_indices": [2.001, 2.057, 2.136], "birefringence": 0.136, "reflectance_below_the_gap": 0.121, "electronic_polarisability_Å3_per_formula_unit": 10.2, "electronic_permittivity_tensor": [[4.34, -0.15, 0.04], [-0.15, 4.45, -0.03], [0.04, -0.03, 4.01]], "born_charges_e": [{"site": "Ta1", "mean": 7.24, "tensor": [[7.57, -0.06, 0.11], [-0.98, 6.9, 0.43], [0.6, 0.1, 7.25]]}, {"site": "Ta2", "mean": 6.72, "tensor": [[6.58, -0.85, -0.09], [0.22, 7.79, 0.69], [-0.76, -0.77, 5.78]]}, {"site": "As1", "mean": 3.13, "tensor": [[2.72, 0.27, -0.1], [0.17, 3.44, -0.62], [0.67, 0.33, 3.24]]}, {"site": "As2", "mean": 3.29, "tensor": [[3.69, -0.42, 0.46], [-0.35, 3.66, -0.67], [-0.29, -0.22, 2.5]]}, {"site": "O1", "mean": -2.41, "tensor": [[-2.6, -0.1, 1.16], [0.43, -2.87, -0.26], [0.63, -0.47, -1.76]]}, {"site": "O2", "mean": -2.08, "tensor": [[-1.98, -0.64, 0.13], [-1.29, -2.12, 0.91], [0.65, 0.76, -2.14]]}, {"site": "O3", "mean": -2.99, "tensor": [[-4.09, 2.05, 0.99], [2.27, -3.51, -0.91], [0.64, -0.5, -1.37]]}, {"site": "O4", "mean": -2.59, "tensor": [[-1.85, -0.45, -0.71], [-0.66, -1.46, -0.15], [-1.32, -0.25, -4.45]]}, {"site": "O5", "mean": -2.63, "tensor": [[-1.2, 0.1, 0.19], [0.11, -1.32, 0.82], [0.23, 1.02, -5.36]]}, {"site": "O6", "mean": -2.41, "tensor": [[-1.64, 0.7, -0.18], [0.43, -4.61, -0.22], [0.01, 0.41, -0.97]]}, {"site": "O7", "mean": -2.73, "tensor": [[-3.63, -2.02, -0.94], [-2.14, -3.36, -0.7], [-0.6, -0.42, -1.2]]}, {"site": "O8", "mean": -2.54, "tensor": [[-3.58, 1.42, -1.02], [1.81, -2.54, 0.67], [-0.46, 0.03, -1.51]]}]}, "ground_state": {"method": "r²SCAN", "program": "dft", "energy_above_hull_meV_per_atom": 24, "magnetic_order": "none"}, "notes_on_the_results": {"notes": ["Those differ slightly, which adds to the error of any difference between the runs, and can by itself fail a check.", "The field's k-mesh was a little too coarse. So HSE06's response is corrected by two thirds of the change that r²SCAN shows from that mesh to a converged one, since HSE06's electronic permittivity changed by about that share in our tests. Uncorrected, the mean electronic permittivity is 4.19."]}, "run_times": {"this_property": ["HSE06 single point (24 atoms, 8 k-points): 11 s on 16 vCPUs (AMD EPYC).", "HSE06 DFPT permittivity and Born charges with their ground state (24 atoms, 8 k-points): 10 min on 16 vCPUs (Intel Xeon).", "r²SCAN DFPT permittivity and Born charges with their ground state (24 atoms, 8 k-points): 1.9 min on 16 vCPUs (Intel Xeon).", "r²SCAN DFPT permittivity and Born charges with their ground state (24 atoms, 36 k-points, further k-points of its own for the field's response): 34 s on 16 vCPUs (Intel Xeon).", "Together these used 3.5 vCPU-hours."]}}